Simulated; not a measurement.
{"material": "amorphous SiO₂/largely crystalline HfO₂ with an oxide layer of 50% Mo and 50% Ti", "family": "dipole layers between amorphous silica and largely crystalline hafnia", "design": {"dopant": "Mo", "codopant": "Ti", "share": 50}, "added_cations_1e14_per_cm2": {"Mo": 3.63, "Ti": 3.63}, "method": "Learned potentials made this structure. NEP89 quenched the two films, and PET-MAD relaxed them, and then, with every mass set to 25 u, melted the middle of the stack at 5000 K, held it at 3200 K for 4.5 ps, cooled it to 1400 K in 9 ps and then to 100 K, and relaxed it. r²SCAN at 500 eV (PAW, Γ point, dipole correction) then relaxed it for up to 12 steps, towards 0.12 eV/Å. Atoms tagged 0 stayed where the potentials put them, and those tagged 2 moved as one body. The undoped stacks' and crystalline oxides' values were calculated beforehand in the DFT code, with the same PAW files. A threshold shift is the vacuum step of a blank, which is the same stack with a layer of HfO₂, less this stack's.", "check_against_measurements": "This method missed its check: for six elements, differences between mean shifts were 0.32 V off, where 0.25 was allowed and predicting no change gives 0.44. That supports a large change's direction, and not its size. The other quantities are unchecked. No measured shift was compared for Mo. Measured with Ti alone, in other stacks: about +0.25 V for 1 nm of its oxide (Maeng et al., Applied Physics Letters 96, 082905, 2010).", "limits": "There is no silicon channel, gate metal or fixed charge, and the layer was put at the interface by hand. The potentials have no explicit long-range electrostatics. PET-MAD's energies favour large dipoles more than r²SCAN's do, so it probably exaggerates differences between layers. The slab's free faces can set its gap. The melt's height is fixed by an assumed volume for each oxide, which the added thickness mostly repeats.", "note": "This is one small glass. Its step scatters from glass to glass by 0.6 to 1.2 V, depending on the layer, so only the mean of many is a prediction. A state's shares are as the DFT code divides it among the atoms, and another division would give other shares.", "zero_of_the_shifts": "The blank only adds HfO₂ to HfO₂, which should shift nothing, yet its vacuum step lies 0.26 ± 0.05 V from that of the stack with no layer, for an unknown cause. So the zero of these shifts is unsure by about that much, and those from the blank were mostly more negative than the measured ones.", "threshold_shift_of_all_cells_V": {"mean": -0.268, "standard_error": 0.067, "cells": 127, "mean_from_the_stack_with_no_layer": -0.002}, "r2SCAN": {"vacuum_step_hafnia_less_silica_eV": -0.735, "slab_gap_eV": 1.884, "highest_filled_state_shares": {"O": 0.95, "Si": 0.0, "Hf": 0.05, "Ti": 0.0, "Mo": 0.0}, "lowest_empty_state_shares": {"O": 0.33, "Si": 0.0, "Hf": 0.02, "Ti": 0.12, "Mo": 0.53}, "threshold_shift_V": -0.726, "largest_force_left_eV_per_angstrom": 0.11, "dopants": {"Mo": {"effective_coordination_number": 3.87, "oxygen_bond_angstrom": 1.777, "share_of_its_oxygens_on_Si": 0.06, "share_of_its_oxygens_on_Hf": 0.44}, "Ti": {"effective_coordination_number": 3.87, "oxygen_bond_angstrom": 1.847, "share_of_its_oxygens_on_Si": 0.5, "share_of_its_oxygens_on_Hf": 0.14}}, "Si_O_Si_bridges": 44, "oxygens_on_one_Si": 8, "O_O_bonds": 0}, "structure_from_the_learned_potentials": {"cell_angstrom": [10.5, 10.5, 30.0], "elements": "O Si O O O O O O O O O O O Si Si Si O O Si Si O O O O Si Si O Si Si O Si O Si O O O O Si O Si Si O O O Si O O O O O Si O O O O O O O Si O Si O Si O O Si Si Si Si O O O Hf O O Hf Hf O O O O O O O O O O O O Hf O O O Hf O Hf O O O O O O Hf O Hf O O Hf Hf Hf O O Hf O O O Hf Hf O O O O Hf O Hf Hf O Hf O Hf O Hf O O Hf Hf O O O Hf O O O Hf O O Ti O O Mo O Ti O Mo Ti O O O O O O O Ti O O O O O Mo O Mo O", "tags": "0110011100010000110011011111000110010011100000101001011000011110001100111112112222211121222111121121222111221121222211221121212211222112221112121111111111111111111111111111", "positions_angstrom": [[9.02, 7.674, 6.165], [9.063, 8.949, 12.223], [3.292, 6.509, 10.808], [6.569, 7.898, 8.774], [5.704, 0.952, 7.816], [2.362, 9.689, 12.935], [4.175, 8.135, 13.987], [2.66, 1.972, 9.463], [7.184, 9.766, 6.227], [5.627, 4.313, 5.599], [6.888, 3.154, 7.483], [1.242, 3.105, 11.382], [9.786, 10.264, 6.124], [10.114, 6.482, 6.503], [3.222, 9.884, 6.445], [6.782, 3.162, 5.855], [6.683, 7.362, 14.416], [1.831, 7.086, 13.238], [4.653, 4.762, 6.864], [9.652, 3.538, 6.139], [5.722, 5.803, 10.419], [0.803, 6.774, 10.731], [3.261, 10.345, 7.997], [5.676, 2.495, 9.924], [5.501, 7.457, 13.348], [2.03, 6.239, 9.825], [1.882, 10.19, 10.452], [0.535, 6.648, 12.343], [9.175, 4.836, 8.761], [6.327, 1.685, 5.364], [5.993, 0.391, 6.292], [6.79, 10.047, 10.098], [2.971, 10.401, 11.644], [0.166, 2.249, 5.998], [3.303, 5.57, 6.44], [0.086, 5.108, 12.583], [5.41, 5.811, 7.83], [2.508, 6.942, 6.857], [4.277, 9.718, 10.976], [4.448, 5.538, 11.342], [7.715, 8.876, 9.469], [2.224, 7.022, 8.449], [3.272, 8.268, 6.364], [9.987, 6.098, 8.095], [8.67, 9.215, 6.655], [1.891, 0.118, 5.823], [8.505, 8.34, 10.789], [4.352, 3.371, 7.701], [5.675, 3.242, 13.166], [10.084, 5.055, 5.692], [0.534, 0.724, 6.527], [9.704, 4.333, 10.204], [1.067, 7.062, 6.145], [3.476, 1.429, 11.963], [3.663, 3.667, 21.123], [8.748, 9.251, 8.277], [8.274, 3.358, 5.283], [9.363, 3.619, 7.722], [5.638, 2.512, 8.289], [3.83, 3.962, 11.187], [5.834, 9.823, 11.384], [2.073, 8.818, 15.339], [10.287, 3.807, 11.625], [4.597, 10.316, 5.724], [0.81, 0.624, 8.156], [6.348, 6.304, 9.03], [2.438, 3.326, 10.33], [2.589, 8.381, 13.86], [2.168, 0.381, 9.046], [7.698, 5.417, 9.025], [5.284, 1.14, 18.921], [2.038, 4.644, 9.451], [0.092, 7.691, 19.426], [7.314, 1.341, 17.326], [7.159, 8.903, 21.066], [1.982, 0.798, 24.284], [2.112, 10.157, 20.593], [6.184, 6.148, 18.611], [3.731, 7.196, 24.716], [3.731, 10.003, 24.656], [7.23, 10.005, 24.664], [7.233, 1.947, 24.715], [3.732, 4.754, 24.662], [7.744, 7.478, 16.871], [8.891, 9.882, 16.177], [0.206, 6.223, 20.841], [8.972, 4.8, 22.708], [9.01, 9.03, 19.21], [8.981, 7.522, 22.9], [8.981, 0.8, 24.286], [5.48, 10.048, 22.703], [2.058, 3.552, 19.113], [3.78, 0.952, 20.955], [5.413, 10.145, 20.578], [0.328, 8.87, 21.06], [1.982, 6.048, 24.289], [7.196, 6.272, 20.849], [3.654, 6.071, 20.346], [8.971, 10.049, 22.702], [6.638, 4.348, 15.976], [7.23, 4.756, 24.67], [5.481, 4.8, 22.707], [5.483, 0.799, 24.288], [9.562, 5.205, 16.472], [5.422, 5.193, 20.486], [3.763, 8.938, 21.028], [3.732, 1.944, 24.714], [0.232, 3.385, 23.188], [0.442, 2.179, 19.259], [1.964, 5.042, 20.532], [1.979, 4.796, 22.706], [8.252, 4.063, 18.748], [3.734, 8.634, 23.185], [1.982, 2.27, 22.897], [5.482, 7.521, 22.903], [1.979, 10.045, 22.701], [7.643, 5.479, 17.402], [8.892, 5.047, 20.577], [0.23, 10.004, 24.654], [0.233, 7.196, 24.714], [1.766, 8.868, 18.883], [8.973, 1.582, 19.44], [0.232, 8.633, 23.184], [8.946, 6.471, 18.95], [7.232, 3.39, 23.191], [8.955, 10.454, 20.658], [7.233, 7.198, 24.717], [3.732, 3.385, 23.188], [0.069, 3.643, 20.817], [7.115, 2.407, 19.413], [0.234, 1.945, 24.713], [8.98, 6.05, 24.292], [5.484, 2.272, 22.902], [7.291, 3.646, 21.058], [7.273, 7.81, 19.322], [5.483, 6.049, 24.292], [8.982, 2.273, 22.9], [0.231, 4.754, 24.659], [1.176, 5.852, 18.613], [3.69, 2.399, 19.571], [5.374, 3.617, 19.18], [1.982, 7.519, 22.899], [7.064, 0.91, 20.801], [7.231, 8.639, 23.188], [0.362, 0.826, 20.783], [10.355, 1.803, 17.297], [5.11, 2.222, 11.682], [3.776, 9.968, 17.255], [2.158, 1.051, 19.032], [7.002, 3.616, 14.367], [9.901, 7.695, 12.807], [9.19, 1.127, 16.157], [3.423, 7.285, 17.253], [0.638, 5.95, 16.869], [9.151, 1.03, 13.154], [6.225, 9.693, 15.93], [0.479, 7.747, 17.029], [4.968, 5.989, 12.807], [9.344, 2.664, 12.279], [1.793, 5.451, 15.751], [7.998, 4.724, 13.619], [9.819, 10.365, 11.891], [7.649, 8.631, 15.46], [5.979, 9.262, 18.762], [8.208, 9.544, 13.515], [10.201, 1.063, 14.538], [7.894, 2.052, 14.654], [6.062, 8.41, 12.14], [5.703, 0.456, 17.132], [6.058, 0.732, 12.195], [2.569, 8.714, 17.144], [4.869, 1.587, 16.198]]}, "structure_after_r2SCAN": {"cell_angstrom": [10.5, 10.5, 30.0], "elements": "O Si O O O O O O O O O O O Si Si Si O O Si Si O O O O Si Si O Si Si O Si O Si O O O O Si O Si Si O O O Si O O O O O Si O O O O O O O Si O Si O Si O O Si Si Si Si O O O Hf O O Hf Hf O O O O O O O O O O O O Hf O O O Hf O Hf O O O O O O Hf O Hf O O Hf Hf Hf O O Hf O O O Hf Hf O O O O Hf O Hf Hf O Hf O Hf O Hf O O Hf Hf O O O Hf O O O Hf O O Ti O O Mo O Ti O Mo Ti O O O O O O O Ti O O O O O Mo O Mo O", "tags": "0110011100010000110011011111000110010011100000101001011000011110001100111112112222211121222111121121222111221121222211221121212211222112221112121111111111111111111111111111", "positions_angstrom": [[9.02, 7.674, 6.165], [9.093, 8.803, 12.153], [3.28, 6.444, 10.773], [6.569, 7.898, 8.774], [5.704, 0.952, 7.816], [2.431, 9.47, 12.826], [4.172, 7.933, 14.013], [2.689, 1.942, 9.443], [7.184, 9.766, 6.227], [5.627, 4.313, 5.599], [6.888, 3.154, 7.483], [1.223, 3.036, 11.317], [9.786, 10.264, 6.124], [10.114, 6.482, 6.503], [3.222, 9.884, 6.445], [6.782, 3.162, 5.855], [6.736, 7.162, 14.261], [1.845, 6.89, 13.176], [4.653, 4.762, 6.864], [9.652, 3.538, 6.139], [5.705, 5.758, 10.391], [0.776, 6.67, 10.711], [3.261, 10.345, 7.997], [5.675, 2.467, 9.918], [5.483, 7.303, 13.289], [2.017, 6.192, 9.795], [1.866, 10.134, 10.412], [0.517, 6.502, 12.32], [9.175, 4.836, 8.761], [6.327, 1.685, 5.364], [5.993, 0.391, 6.292], [6.879, 10.0, 10.162], [2.98, 10.285, 11.581], [0.166, 2.249, 5.998], [3.303, 5.57, 6.44], [0.044, 4.976, 12.569], [5.41, 5.811, 7.83], [2.508, 6.942, 6.857], [4.297, 9.699, 10.833], [4.426, 5.452, 11.29], [7.743, 8.826, 9.466], [2.224, 7.022, 8.449], [3.272, 8.268, 6.364], [9.987, 6.098, 8.095], [8.67, 9.215, 6.655], [1.891, 0.118, 5.823], [8.528, 8.181, 10.735], [4.352, 3.371, 7.701], [5.576, 3.132, 13.084], [10.084, 5.055, 5.692], [0.534, 0.724, 6.527], [9.681, 4.292, 10.189], [1.067, 7.062, 6.145], [3.409, 1.32, 11.952], [3.462, 3.472, 20.894], [8.748, 9.251, 8.277], [8.274, 3.358, 5.283], [9.363, 3.619, 7.722], [5.638, 2.512, 8.289], [3.792, 3.895, 11.128], [5.826, 9.738, 11.363], [1.955, 8.651, 15.201], [10.258, 3.699, 11.581], [4.597, 10.316, 5.724], [0.81, 0.624, 8.156], [6.348, 6.304, 9.03], [2.417, 3.298, 10.282], [2.597, 8.187, 13.787], [2.168, 0.381, 9.046], [7.698, 5.417, 9.025], [5.097, 0.949, 18.691], [2.016, 4.604, 9.389], [-0.111, 7.487, 19.23], [7.165, 1.12, 17.128], [6.934, 8.709, 20.848], [1.76, 0.608, 24.066], [1.9, 9.977, 20.382], [6.009, 5.943, 18.397], [3.509, 7.007, 24.498], [3.509, 9.814, 24.439], [7.008, 9.816, 24.446], [7.011, 1.758, 24.497], [3.509, 4.565, 24.444], [7.611, 7.307, 16.76], [8.842, 9.688, 16.058], [0.006, 6.041, 20.654], [8.749, 4.611, 22.49], [8.812, 8.821, 19.009], [8.758, 7.333, 22.683], [8.758, 0.611, 24.069], [5.258, 9.859, 22.485], [1.852, 3.361, 18.908], [3.573, 0.771, 20.718], [5.204, 9.958, 20.365], [0.111, 8.691, 20.837], [1.76, 5.859, 24.071], [6.991, 6.072, 20.647], [3.458, 5.878, 20.131], [8.748, 9.86, 22.485], [6.499, 4.074, 15.851], [7.007, 4.567, 24.452], [5.258, 4.611, 22.49], [5.26, 0.61, 24.07], [9.376, 5.003, 16.259], [5.222, 4.982, 20.278], [3.552, 8.759, 20.798], [3.509, 1.755, 24.496], [0.01, 3.196, 22.971], [0.233, 2.005, 19.088], [1.774, 4.852, 20.332], [1.757, 4.607, 22.488], [8.085, 3.854, 18.555], [3.511, 8.445, 22.968], [1.76, 2.08, 22.679], [5.259, 7.332, 22.685], [1.757, 9.856, 22.483], [7.489, 5.269, 17.246], [8.69, 4.862, 20.389], [0.007, 9.815, 24.436], [0.01, 7.007, 24.496], [1.568, 8.644, 18.683], [8.776, 1.369, 19.237], [0.01, 8.444, 22.967], [8.754, 6.265, 18.764], [7.009, 3.201, 22.974], [8.757, 10.254, 20.451], [7.011, 7.009, 24.499], [3.51, 3.196, 22.97], [-0.138, 3.458, 20.622], [6.92, 2.202, 19.215], [0.011, 1.756, 24.496], [8.758, 5.861, 24.074], [5.262, 2.083, 22.685], [7.074, 3.451, 20.841], [7.077, 7.62, 19.114], [5.26, 5.86, 24.074], [8.759, 2.084, 22.682], [0.008, 4.565, 24.442], [0.973, 5.636, 18.422], [3.484, 2.209, 19.331], [5.18, 3.417, 18.958], [1.759, 7.33, 22.681], [6.854, 0.719, 20.594], [7.009, 8.45, 22.971], [0.157, 0.65, 20.599], [10.164, 1.722, 17.105], [5.039, 2.096, 11.634], [3.649, 9.72, 17.129], [1.928, 0.852, 18.813], [6.933, 3.388, 14.261], [9.896, 7.558, 12.803], [9.053, 0.955, 15.996], [3.288, 7.046, 17.09], [0.46, 5.731, 16.674], [9.169, 0.858, 13.024], [6.157, 9.472, 15.739], [0.311, 7.523, 16.789], [4.938, 5.841, 12.766], [9.331, 2.522, 12.178], [1.625, 5.212, 15.574], [7.952, 4.499, 13.547], [9.913, 10.178, 11.817], [7.626, 8.437, 15.361], [5.815, 9.087, 18.527], [8.174, 9.452, 13.354], [10.168, 0.879, 14.434], [7.827, 1.813, 14.495], [5.959, 8.295, 12.077], [5.568, 0.207, 16.945], [5.989, 0.633, 12.2], [2.438, 8.478, 16.999], [4.719, 1.274, 15.948]]}, "run_times": ["melt and quench of 2 cells with the learned potential PET-MAD, 64 runs (172 atoms): 2,129 to 6,232 s each on 4 vCPUs (AMD EPYC, Intel Xeon).", "r²SCAN relaxation, 128 runs (172 atoms): 163 to 1,168 s each on 16 vCPUs (AMD EPYC, Intel Xeon).", "HSE06 single point, 4 runs (172 atoms): 788 to 1,011 s each on 16 vCPUs (AMD EPYC)."]}